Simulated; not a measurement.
{"formula": "Ba2ZnPuS5", "space_group": "Cmc2_1", "property": "orbital make-up of the electronic states", "method": {"name": "r²SCAN+rVV10, with Löwdin's projections of the states", "program": "our DFT code", "known_error": "In our tests on 61 crystals, our DFT code and VASP agreed within 0.05 eV on a centre and 1 point on a share nine times in ten, but another choice of orbitals often changes a share by 10 to 60% of itself, and typically moves a centre by 0.1 eV, or by 0.3 for an early metal's d and 0.7 for a metal's p."}, "notes": ["Our DFT code projects the states on free atoms' orbitals, made orthogonal by Löwdin's method, and our own script averages over energy, so counts and shares are approximate.", "A shell's centre is the mean energy of the middle 80% of its filled states, over all its element's atoms, and its marks are the means around their 10% and 90% points. Its count includes its share of the bonds, so a formally empty shell has one too.", "In our tests against measurement (in arXiv:1505.05245 and arXiv:2007.11150), r²SCAN put the d states of Zn and Cd 1.6 to 3.2 eV too high.", "Energies are from the valence-band top, and states are counted down to −12 eV, or −17 for Ba 5p, Zn 3d, Pu 6d and S 3p. A shell may have gaps between its marks, so its centre is a mean and needn't be a level. Weight in a distant band can pull a mark far out, and the centre too.", "In reality the 5f states of Pu are much changed by spin–orbit coupling and by correlation, which are left out, so their figures are only a rough guide.", "The shares of the highest filled and the lowest empty state are means over any states that are degenerate with them. Those within 0.3 eV can differ, since a flatter band nearby can outweigh that state.", "The rest of the states lies in shells that aren't named, such as most elements' outer s, or in no orbital, as between the atoms. Most metals' empty p shells aren't projected on, so their neighbours' counts and shares take in part of that weight.", "The empty d shell of Ba is projected on for the shares, and not for the counts.", "The d shells of Ba and Pu are wide enough to take in part of the neighbours' states, so their weight in the filled states can be too high.", "These states are calculated without spin–orbit coupling, which would split Ba 5p.", "The remaining notes are on the crystal's structure and ground state.", "A partly filled 5f shell has several states in r²SCAN, and a calculation can end in one that is up to 0.1 eV per atom above the lowest, with another gap and another ranking of the magnetic orders.", "r²SCAN puts the filled 5f levels of plutonium too high and the empty ones too low, so the real gap may be much wider than r²SCAN's.", "With spin–orbit coupling a gap in r²SCAN+rVV10 is usually too narrow, so it needn't be nearer the real one than the gap without.", "r²SCAN+rVV10 can choose the wrong magnetic order, or give one to a crystal that really has none."], "caution": "The crystal's structure or ground state is in some doubt; see the notes after the results.", "structure": {"cell": {"a": 4.121, "b": 17.729, "c": 12.725}, "sites": [["Ba", "4a", 0, 0.1123, 0], ["Ba", "4a", 0, 0.1245, 0.3664], ["Zn", "4a", 0, 0.4444, 0.2545], ["Pu", "4a", 0, 0.2008, 0.6692], ["S", "4a", 0, 0.0482, 0.6584], ["S", "4a", 0, 0.2936, 0.031], ["S", "4a", 0, 0.3103, 0.311], ["S", "4a", 0, 0.3477, 0.6807], ["S", "4a", 0, 0.5016, 0.4128]], "relaxed_in": "r²SCAN+rVV10", "starting_structure": "a calculated one from the Alexandria database"}, "values": {"filled_shells": {"Ba 5p": {"electrons_per_atom": 6.0, "centre_eV": -11.86, "lower_mark_eV": -12.7, "upper_mark_eV": -10.7}, "Zn 3d": {"electrons_per_atom": 10.0, "centre_eV": -6.12, "lower_mark_eV": -6.3, "upper_mark_eV": -5.7}, "Pu 6d": {"electrons_per_atom": 2.5, "centre_eV": null, "lower_mark_eV": null, "upper_mark_eV": -1.5}, "Pu 5f": {"electrons_per_atom": 5.1, "centre_eV": -1.22, "lower_mark_eV": -2.2, "upper_mark_eV": -0.3}, "S 3p": {"electrons_per_atom": 5.0, "centre_eV": -1.78, "lower_mark_eV": -3.5, "upper_mark_eV": -0.6}}, "shares_within_0.3_eV_of_the_valence_band_top_percent": {"S 3p": 49, "Pu 5f": 46, "Ba 5d": 2, "Zn 3d": 1, "Pu 6d": 1, "the rest": 2}, "shares_within_0.3_eV_of_the_conduction_band_bottom_percent": {"Pu 5f": 79, "S 3p": 15, "Ba 5d": 2, "Pu 6d": 1, "the rest": 2}, "shares_of_the_highest_filled_state_percent": {"Pu 5f": 64, "S 3p": 34, "Zn 3d": 1, "Ba 5d": 1, "the rest": 1}, "shares_of_the_lowest_empty_state_percent": {"Pu 5f": 84, "S 3p": 12, "Ba 5d": 3, "the rest": 2}, "other_spins_edge_below_the_valence_band_top_eV": 0.2, "other_spins_edge_above_the_conduction_band_bottom_eV": 1.34, "top_and_bottom_have_opposite_spins": false}, "ground_state": {"method": "r²SCAN+rVV10", "program": "our DFT code", "energy_above_hull_meV_per_atom": 5, "magnetic_order": "ferromagnetic"}, "notes_on_the_results": {"notes": ["Part of Pu 6d lies far down, among the s bands, which pull its lower mark down to −12.3 eV, and can pull its centre too, which comes out at −4.66 eV, so neither is given as a value.", "The highest energy at which Ba 5p holds most of the states is −11.43 eV, and the next band begins 0.05 eV above that.", "The remaining notes are on the crystal's structure and ground state.", "The ground state's moments on plutonium are the spins alone, without the orbital moments that spin–orbit coupling brings. The real moments on plutonium, and their order, may be quite different, or they may vanish."]}, "run_times": {"this_property": ["Our DFT code, r²SCAN+rVV10 single point with density of states, 2 runs (18 atoms, 147 k-points, 980-point k-mesh for the density of states, spin-polarised): 3.6 to 4.9 min each on 16 vCPUs (AMD EPYC).", "Of these, the runs added for the analysis of the shells (methods run: r²SCAN+rVV10) used 57 vCPU-minutes.", "Of these, the runs added for the analysis of the band edges (methods run: r²SCAN+rVV10) used 78 vCPU-minutes.", "A calculation may also rest on runs that weren't added for it."]}}